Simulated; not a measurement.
{"formula": "Bi(AsF6)F2", "space_group": "P2_1/m", "property": "refractive index and optical absorption", "method": {"name": "r²SCAN with spin–orbit coupling, by independent particles, with the shift that would give HSE06's gap without the coupling, and without excitons, local fields or phonons", "program": "dft", "known_error": "In our tests it missed 15 measured gaps of compounds of Tl, Pb or Bi by 0.4 eV on average, mostly too low, and eight refractive indices were 4% too high."}, "notes": ["Each transition is smeared by 0.1 eV, which limits how well an onset is placed.", "Local fields would lower the index and the absorption most for light polarised perpendicular to its chains.", "The remaining notes are on the crystal's structure and ground state.", "Without spin–orbit coupling, the gap in r²SCAN+rVV10 of a compound of Pb, Bi or Po can be far wider than the real one, as it is in PbTe and Bi₂Te₃.", "With spin–orbit coupling a gap in r²SCAN+rVV10 is usually too narrow, so it needn't be nearer the real one than the gap without."], "structure": {"cell": {"a": 6.551, "b": 6.007, "c": 7.313, "beta": 109.21}, "sites": [["Bi", "2e", 0.0886, 0.25, 0.4008], ["As", "2e", 0.6837, 0.25, 0.8147], ["F", "2e", 0.4809, 0.25, 0.91], ["F", "2e", 0.5051, 0.25, 0.575], ["F", "2e", 0.8786, 0.25, 0.048], ["F", "2e", 0.9002, 0.25, 0.7224], ["F", "4f", 0.1824, 0.5163, 0.626], ["F", "4f", 0.3067, 0.0383, 0.1907]], "relaxed_in": "r²SCAN+rVV10", "starting_structure": "a guess, made by putting other elements into another crystal's structure, and relaxing or resizing it with learned potentials"}, "values": {"refractive_index_at_long_wavelengths": 1.6, "electronic_permittivity": 2.56, "refractive_index_at_589_nm": 1.62, "refractive_index_at_589_nm_by_polarisation": {"at 21° from c": 1.6, "at 40° from a": 1.61, "along b": 1.64}, "birefringence_at_long_wavelengths": 0.035, "birefringence_at_589_nm": 0.037, "abbe_number": 45, "onset_of_direct_absorption_at_1_per_μm_eV": 5.91, "onset_above_band_gap_eV": 0.19, "onset_of_direct_absorption_at_10_per_μm_eV": 6.14, "direct_absorption_at_589_nm_per_μm": 0, "efficiency_of_an_ideal_solar_cell_0.5_μm_thick_by_direct_absorption_percent": 0.0}, "ground_state": {"method": "r²SCAN+rVV10", "program": "dft", "energy_above_hull_meV_per_atom": 0, "magnetic_order": "none"}, "notes_on_the_results": {"notes": ["Every transition is moved up by 0.98 eV, which without the coupling would make the least direct gap 6.28 eV, as in HSE06. The coupling narrows r²SCAN's least direct gap by 0.43 eV, to 4.86 eV, which the shift makes 5.84 eV. It narrows r²SCAN's band gap by 0.43 eV, and the same change turns the 6.15 eV in HSE06 into 5.72 eV.", "Some polarisation reaches 1 per μm at 5.86 eV, and at 6.00 eV all of them do, a spread of 0.14 eV. The first polarisation lies along c and the last at 29° from a, 82° apart.", "Up to 13 eV, the mean ε₂, smoothed, has peaks of 2.1 at 6.7 eV, 2.2 at 8.6 eV, 2.7 at 9.7 eV and 1.5 at 11.5 eV.", "Without the coupling, by the same functional and shift, absorption would reach 1 per μm at 6.42 eV, which is 0.27 eV above its band gap of 6.15 eV; the spread between polarisations would be 0.39 eV; the index at 589 nm would be 1.60; the Abbe number would be 53.4; a film's efficiency would be 0.0%."]}, "run_times": {"this_property": ["r²SCAN single point (20 atoms, 36 k-points): 11 s on 4 vCPUs (AMD EPYC).", "r²SCAN single point (20 atoms, 150 k-points): 9 s on 16 vCPUs (AMD EPYC).", "r²SCAN single point with band energies (20 atoms, 36 k-points, bands at 100 k-points): 11 s on 16 vCPUs (AMD EPYC).", "r²SCAN single point with band energies (20 atoms, 36 k-points, bands at 21 k-points): 15 s on 4 vCPUs (AMD EPYC).", "HSE06 single point with band energies (20 atoms, 3×3×3 k-mesh, bands at 7 k-points): 30 s on 16 vCPUs (AMD EPYC).", "r²SCAN+SOC single point with band energies (20 atoms, 36 k-points, with a search for the band edges over many further k-points): 13 s on 16 vCPUs (AMD EPYC).", "r²SCAN+SOC single point with independent-particle optics (20 atoms, 36 k-points, 972-point k-mesh for the optics, 118 empty bands): 69 min on 16 vCPUs (AMD EPYC).", "r²SCAN single point with independent-particle optics (20 atoms, 36 k-points, 972-point k-mesh for the optics, 59 empty bands): 1.8 min on 16 vCPUs (AMD EPYC).", "r²SCAN single point with independent-particle optics (20 atoms, 60 k-points, 59 empty bands): 13 min on 4 vCPUs (AMD EPYC).", "Together these used 20 vCPU-hours."]}}